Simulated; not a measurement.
{"formula": "Cs2KScCl6", "space_group": "Fm-3m", "property": "spin–orbit splittings at the band edges", "method": {"name": "r²SCAN with spin–orbit coupling", "program": "dft", "known_error": "In our tests on 11 semiconductors with no atom heavier than tellurium, r²SCAN's split-off energies were typically 5% under the measured ones (in Carrier and Wei, arXiv:cond-mat/0403409), while its gaps are usually too narrow, and its spin splittings have had only one test against measurement (Sakano et al., arXiv:1205.3005)."}, "notes": ["The bands, and so the gap, were made self-consistent with spin–orbit coupling, with no atom moved.", "The crystal has an inversion, which with time reversal keeps every level twofold, so no band's spins are split.", "The remaining notes are on the crystal's structure and ground state.", "The gap of a halide in r²SCAN+rVV10 is typically 25 to 35% too narrow, by our tests."], "structure": {"cell": {"a": 10.805}, "sites": [["Cs", "8c", 0.25, 0.25, 0.25], ["K", "4a", 0, 0, 0], ["Sc", "4b", 0.5, 0.5, 0.5], ["Cl", "24e", 0.2708, 0, 0]], "relaxed_in": "r²SCAN+rVV10", "starting_structure": "a calculated one from the Materials Project"}, "values": {"r²SCAN_gap_without_the_coupling_eV": 4.56, "r²SCAN_gap_with_the_coupling_eV": 4.54, "valence_top_at": "Γ", "conduction_bottom_at": "X", "valence_spin_splitting_meV": 0, "valence_spin_splitting_coefficient_α_eV_Å": 0, "conduction_spin_splitting_meV": 0, "conduction_spin_splitting_coefficient_α_eV_Å": 0}, "ground_state": {"method": "r²SCAN+rVV10", "program": "dft", "energy_above_hull_meV_per_atom": 0, "magnetic_order": "none"}, "notes_on_the_results": {"notes": ["Without the coupling, the valence edge at Γ is a threefold level. With it, the second pair of levels there lies under 1 meV lower than the first, and the third 63 meV lower. The closest fit to one threefold level has a split-off energy of 63 meV. That doesn't count as a value, since without the coupling another level lies only 250 meV beyond it, and may be among those pairs.", "Without the coupling, the conduction edge at X has three levels within 281 meV. With it, the second pair of levels there lies 273 meV higher than the first, and the third 291 meV higher. The closest fit to one threefold level has a split-off energy of 26 meV. That doesn't count as a value, since unrelated levels can fit so small an energy by chance."]}, "run_times": {"this_property": ["r²SCAN single point, 2 runs (10 atoms): 6 s (3×3×3 k-mesh) and 8 s (5×5×5 k-mesh) on 4 vCPUs (AMD EPYC).", "r²SCAN single point with band energies, 2 runs (10 atoms, 3×3×3 k-mesh): 6 s (bands at 6 k-points) and 9 s (bands at 21 k-points) on 4 vCPUs (AMD EPYC).", "r²SCAN+SOC single point with band energies (10 atoms, 3×3×3 k-mesh, with a search for the band edges over many further k-points): 8 s on 16 vCPUs (AMD EPYC).", "Together these used 4.1 vCPU-minutes."]}}